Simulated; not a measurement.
{"formula": "Sb2Te3", "space_group": "R-3m", "property": "the band gap in LAK, TASK, mTASK or HLE17, semilocal stand-ins for a hybrid", "method": {"name": "a meta-GGA made for gaps, starting from the crystal as relaxed in r²SCAN+rVV10", "program": "VASP 6.6.1", "settings": {"functional": "mTASK"}, "run_in": "mTASK", "in_general": "Each meta-GGA is self-consistent on the ground state's structure and magnetic order, without spin–orbit coupling. In our tests against measured gaps, mean errors for s–p semiconductors and wide-gap insulators were: TASK +0.1 and −0.5 eV, mTASK +0.4 and +0.5, LAK −0.2 and −2.4, HLE17 −0.3 and −1.7, and r²SCAN −0.6 and −2.5. All were low for oxides with empty d shells, and TASK averaged −0.7 in oxides and fluorides. VASP gives the levels, and our own scripts find the band edges. Any check in GPAW calls Libxc through a wrapper of our own for LAK and HLE17, and makes some of its PAW files afresh."}, "values": {"band_gap_in_mTASK_in_eV": 0.46, "excess_of_the_least_direct_gap_over_the_band_gap_in_mTASK_in_eV": 0}, "structure": {"cell": {"a": 4.284, "c": 31}, "sites": [["Sb", "6c", 0, 0, 0.3971], ["Te", "3a", 0, 0, 0], ["Te", "6c", 0, 0, 0.2148]], "relaxed_in": "r²SCAN+rVV10", "starting_structure": "a measured one from the Crystallography Open Database"}, "notes_on_the_results": {"notes": ["Band gap in mTASK, by VASP, on the structure that r²SCAN+rVV10 gave: 0.46 eV, direct, at Γ.", "Band gap in r²SCAN+rVV10 itself, by our DFT code in the ground state: 0.29 eV, direct, at Γ."]}, "run_times": {"this_calculation": ["VASP, mTASK ground state and band-edge search (5 atoms, 121 k-points): 94 s on 16 vCPUs (AMD EPYC)."]}}